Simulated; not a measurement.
{"series": "recombinative desorption, as the cover of the other sites changes (reaction: CH₃* + H* → CH₄(g); crystal: Si; face: (001)-2×1 with rebonded SB steps; at the two atoms of the upper terrace's last dimer (Si–CH₃ and Si–H))", "what_changes": "the cover of the other sites", "about": "These values are gathered from the members' own records, and the series may have further members that aren't given here. A pair of members is compared in the methods that have both. The methods disagree on it if two put it in opposite orders, each by more than any stated margin, and it's otherwise too close to tell if one is within that margin. Signs are counted likewise. A percentage is null where the mean size is within the margin. Agreement between methods doesn't show that they're right.", "quantities": [{"quantity": "the barrier from the lowest earlier minimum on the surface to the saddle, in eV", "methods_and_checks": [{"for": ["H"], "about": "Plane-wave PAW DFT on slabs in the DFT code, with no zero-point terms. A learned potential proposed the structures, r²SCAN+rVV10 converged them, and any other method is a single point on those. This sort of step missed our check against measurements. Against 6 measured barriers to the desorption of H₂ from Si, Ge and diamond, and of HCl and HBr from Ge, with zero-point terms added and the lowest of our mechanisms for each, r²SCAN+rVV10 was off by 0.33 eV on average (15% of their mean size), and too high in 4. On the same structures the error was 0.34 eV (15%) in HSE06-D3(BJ), 0.43 eV (19%) in rev-vdW-DF2, 0.49 eV (21%) in RPBE. Of 8 differences over 0.3 eV between those cases, r²SCAN+rVV10 had the right sign in 8, and was off by 0.63 eV (39%) on average. Most of the references rest on desorption peaks with an assumed prefactor, and are uncertain by about 15%. The largest misses, on diamond, are each for one mechanism. RPBE has no dispersion term, so can put a state that dispersion binds, as it does a large adsorbed molecule, far too high. The methods' agreement is therefore also counted without it. A value “on a cluster” is a hybrid's on the slab, corrected to the named method on a cluster that is cut from it, and so isn't independent of that hybrid's."}, {"for": ["none"], "about": "Plane-wave PAW DFT on slabs in the DFT code, with no zero-point terms. A learned potential proposed the structures, r²SCAN+rVV10 converged them, and any other method is a single point on those. This sort of step missed our check against measurements. Against 6 measured barriers to the desorption of H₂ from Si, Ge and diamond, and of HCl and HBr from Ge, with zero-point terms added and the lowest of our mechanisms for each, r²SCAN+rVV10 was off by 0.33 eV on average (15% of their mean size), and too high in 4. On the same structures the error was 0.34 eV (15%) in HSE06-D3(BJ), 0.43 eV (19%) in rev-vdW-DF2, 0.49 eV (21%) in RPBE. Of 8 differences over 0.3 eV between those cases, r²SCAN+rVV10 had the right sign in 8, and was off by 0.63 eV (39%) on average. Most of the references rest on desorption peaks with an assumed prefactor, and are uncertain by about 15%. The largest misses, on diamond, are each for one mechanism. RPBE has no dispersion term, so can put a state that dispersion binds, as it does a large adsorbed molecule, far too high. The methods' agreement is therefore also counted without it."}], "members": [{"member": "H", "note": "Its own record lists a doubt. In one of its states a bare dimer is flat, and the methods disagree on what that costs.", "r²SCAN+rVV10": 2.85, "CCSD(T) on a cluster": 3.09, "HSE06-D3(BJ)": 2.84, "rev-vdW-DF2": 2.69, "RPBE": 2.71, "ωB97M-V on a cluster": 3.11}, {"member": "none", "note": "Its own record lists a doubt.", "r²SCAN+rVV10": 2.83, "HSE06-D3(BJ)": 2.83, "rev-vdW-DF2": 2.66, "RPBE": 2.69}], "agreement": {"margin": 0.03, "all methods but CCSD(T) on a cluster and RPBE and ωB97M-V on a cluster": {"on_each_member's_sign": {"agree": 2, "disagree": 0}, "on_each_pair's_order": {"agree": 0, "disagree": 0, "too_close_to_tell": 1}}, "all methods": {"on_each_member's_sign": {"agree": 2, "disagree": 0}, "on_each_pair's_order": {"agree": 0, "disagree": 0, "too_close_to_tell": 1}}, "HSE06-D3(BJ) against r²SCAN+rVV10": {"on_each_member's_sign": {"agree": 2, "disagree": 0}, "on_each_pair's_order": {"agree": 0, "disagree": 0, "too_close_to_tell": 1}, "mean_difference": -0.005, "mean_absolute_difference_as_percent_of_the_mean_size": 0.2, "mean_absolute_difference_in_changes_between_members_as_percent_of_their_mean_size": null}, "rev-vdW-DF2 against r²SCAN+rVV10": {"on_each_member's_sign": {"agree": 2, "disagree": 0}, "on_each_pair's_order": {"agree": 0, "disagree": 0, "too_close_to_tell": 1}, "mean_difference": -0.165, "mean_absolute_difference_as_percent_of_the_mean_size": 5.8, "mean_absolute_difference_in_changes_between_members_as_percent_of_their_mean_size": null}, "RPBE against r²SCAN+rVV10": {"on_each_member's_sign": {"agree": 2, "disagree": 0}, "on_each_pair's_order": {"agree": 0, "disagree": 0, "too_close_to_tell": 1}, "mean_difference": -0.14, "mean_absolute_difference_as_percent_of_the_mean_size": 4.9, "mean_absolute_difference_in_changes_between_members_as_percent_of_their_mean_size": null}}}, {"quantity": "the largest rise on the whole way from the reactants to the products, any desorption included, in eV", "methods_and_checks": [{"for": ["H"], "about": "Plane-wave PAW DFT on slabs in the DFT code, with no zero-point terms. A learned potential proposed the structures, r²SCAN+rVV10 converged them, and any other method is a single point on those. This sort of step missed our check against measurements. Against 6 measured barriers to the desorption of H₂ from Si, Ge and diamond, and of HCl and HBr from Ge, with zero-point terms added and the lowest of our mechanisms for each, r²SCAN+rVV10 was off by 0.33 eV on average (15% of their mean size), and too high in 4. On the same structures the error was 0.34 eV (15%) in HSE06-D3(BJ), 0.43 eV (19%) in rev-vdW-DF2, 0.49 eV (21%) in RPBE. Of 8 differences over 0.3 eV between those cases, r²SCAN+rVV10 had the right sign in 8, and was off by 0.63 eV (39%) on average. Most of the references rest on desorption peaks with an assumed prefactor, and are uncertain by about 15%. The largest misses, on diamond, are each for one mechanism. RPBE has no dispersion term, so can put a state that dispersion binds, as it does a large adsorbed molecule, far too high. The methods' agreement is therefore also counted without it. A value “on a cluster” is a hybrid's on the slab, corrected to the named method on a cluster that is cut from it, and so isn't independent of that hybrid's."}, {"for": ["none"], "about": "Plane-wave PAW DFT on slabs in the DFT code, with no zero-point terms. A learned potential proposed the structures, r²SCAN+rVV10 converged them, and any other method is a single point on those. This sort of step missed our check against measurements. Against 6 measured barriers to the desorption of H₂ from Si, Ge and diamond, and of HCl and HBr from Ge, with zero-point terms added and the lowest of our mechanisms for each, r²SCAN+rVV10 was off by 0.33 eV on average (15% of their mean size), and too high in 4. On the same structures the error was 0.34 eV (15%) in HSE06-D3(BJ), 0.43 eV (19%) in rev-vdW-DF2, 0.49 eV (21%) in RPBE. Of 8 differences over 0.3 eV between those cases, r²SCAN+rVV10 had the right sign in 8, and was off by 0.63 eV (39%) on average. Most of the references rest on desorption peaks with an assumed prefactor, and are uncertain by about 15%. The largest misses, on diamond, are each for one mechanism. RPBE has no dispersion term, so can put a state that dispersion binds, as it does a large adsorbed molecule, far too high. The methods' agreement is therefore also counted without it."}], "members": [{"member": "H", "note": "Its own record lists a doubt. In one of its states a bare dimer is flat, and the methods disagree on what that costs.", "r²SCAN+rVV10": 2.85, "CCSD(T) on a cluster": 3.09, "HSE06-D3(BJ)": 2.84, "rev-vdW-DF2": 2.69, "RPBE": 2.71, "ωB97M-V on a cluster": 3.11}, {"member": "none", "note": "Its own record lists a doubt.", "r²SCAN+rVV10": 2.83, "HSE06-D3(BJ)": 2.83, "rev-vdW-DF2": 2.66, "RPBE": 2.69}], "agreement": {"margin": 0.03, "all methods but CCSD(T) on a cluster and RPBE and ωB97M-V on a cluster": {"on_each_member's_sign": {"agree": 2, "disagree": 0}, "on_each_pair's_order": {"agree": 0, "disagree": 0, "too_close_to_tell": 1}}, "all methods": {"on_each_member's_sign": {"agree": 2, "disagree": 0}, "on_each_pair's_order": {"agree": 0, "disagree": 0, "too_close_to_tell": 1}}, "HSE06-D3(BJ) against r²SCAN+rVV10": {"on_each_member's_sign": {"agree": 2, "disagree": 0}, "on_each_pair's_order": {"agree": 0, "disagree": 0, "too_close_to_tell": 1}, "mean_difference": -0.005, "mean_absolute_difference_as_percent_of_the_mean_size": 0.2, "mean_absolute_difference_in_changes_between_members_as_percent_of_their_mean_size": null}, "rev-vdW-DF2 against r²SCAN+rVV10": {"on_each_member's_sign": {"agree": 2, "disagree": 0}, "on_each_pair's_order": {"agree": 0, "disagree": 0, "too_close_to_tell": 1}, "mean_difference": -0.165, "mean_absolute_difference_as_percent_of_the_mean_size": 5.8, "mean_absolute_difference_in_changes_between_members_as_percent_of_their_mean_size": null}, "RPBE against r²SCAN+rVV10": {"on_each_member's_sign": {"agree": 2, "disagree": 0}, "on_each_pair's_order": {"agree": 0, "disagree": 0, "too_close_to_tell": 1}, "mean_difference": -0.14, "mean_absolute_difference_as_percent_of_the_mean_size": 4.9, "mean_absolute_difference_in_changes_between_members_as_percent_of_their_mean_size": null}}}, {"quantity": "the reaction energy, in eV", "methods_and_checks": [{"for": ["H"], "about": "Plane-wave PAW DFT on slabs in the DFT code, with no zero-point terms. A learned potential proposed the structures, r²SCAN+rVV10 converged them, and any other method is a single point on those. This sort of step missed our check against measurements. Against 6 measured barriers to the desorption of H₂ from Si, Ge and diamond, and of HCl and HBr from Ge, with zero-point terms added and the lowest of our mechanisms for each, r²SCAN+rVV10 was off by 0.33 eV on average (15% of their mean size), and too high in 4. On the same structures the error was 0.34 eV (15%) in HSE06-D3(BJ), 0.43 eV (19%) in rev-vdW-DF2, 0.49 eV (21%) in RPBE. Of 8 differences over 0.3 eV between those cases, r²SCAN+rVV10 had the right sign in 8, and was off by 0.63 eV (39%) on average. Most of the references rest on desorption peaks with an assumed prefactor, and are uncertain by about 15%. The largest misses, on diamond, are each for one mechanism. RPBE has no dispersion term, so can put a state that dispersion binds, as it does a large adsorbed molecule, far too high. The methods' agreement is therefore also counted without it. A value “on a cluster” is a hybrid's on the slab, corrected to the named method on a cluster that is cut from it, and so isn't independent of that hybrid's."}, {"for": ["none"], "about": "Plane-wave PAW DFT on slabs in the DFT code, with no zero-point terms. A learned potential proposed the structures, r²SCAN+rVV10 converged them, and any other method is a single point on those. This sort of step missed our check against measurements. Against 6 measured barriers to the desorption of H₂ from Si, Ge and diamond, and of HCl and HBr from Ge, with zero-point terms added and the lowest of our mechanisms for each, r²SCAN+rVV10 was off by 0.33 eV on average (15% of their mean size), and too high in 4. On the same structures the error was 0.34 eV (15%) in HSE06-D3(BJ), 0.43 eV (19%) in rev-vdW-DF2, 0.49 eV (21%) in RPBE. Of 8 differences over 0.3 eV between those cases, r²SCAN+rVV10 had the right sign in 8, and was off by 0.63 eV (39%) on average. Most of the references rest on desorption peaks with an assumed prefactor, and are uncertain by about 15%. The largest misses, on diamond, are each for one mechanism. RPBE has no dispersion term, so can put a state that dispersion binds, as it does a large adsorbed molecule, far too high. The methods' agreement is therefore also counted without it."}], "members": [{"member": "H", "note": "Its own record lists a doubt. In one of its states a bare dimer is flat, and the methods disagree on what that costs.", "r²SCAN+rVV10": 1.85, "HSE06-D3(BJ)": 1.85, "rev-vdW-DF2": 1.68, "RPBE": 1.43}, {"member": "none", "note": "Its own record lists a doubt.", "r²SCAN+rVV10": 1.76, "HSE06-D3(BJ)": 1.76, "rev-vdW-DF2": 1.54, "RPBE": 1.26}], "agreement": {"margin": 0.03, "all methods but RPBE": {"on_each_member's_sign": {"agree": 2, "disagree": 0}, "on_each_pair's_order": {"agree": 1, "disagree": 0}}, "all methods": {"on_each_member's_sign": {"agree": 2, "disagree": 0}, "on_each_pair's_order": {"agree": 1, "disagree": 0}}, "HSE06-D3(BJ) against r²SCAN+rVV10": {"on_each_member's_sign": {"agree": 2, "disagree": 0}, "on_each_pair's_order": {"agree": 1, "disagree": 0}, "mean_difference": 0.0, "mean_absolute_difference_as_percent_of_the_mean_size": 0.0, "mean_absolute_difference_in_changes_between_members_as_percent_of_their_mean_size": 0.0}, "rev-vdW-DF2 against r²SCAN+rVV10": {"on_each_member's_sign": {"agree": 2, "disagree": 0}, "on_each_pair's_order": {"agree": 1, "disagree": 0}, "mean_difference": -0.195, "mean_absolute_difference_as_percent_of_the_mean_size": 10.8, "mean_absolute_difference_in_changes_between_members_as_percent_of_their_mean_size": 55.6}, "RPBE against r²SCAN+rVV10": {"on_each_member's_sign": {"agree": 2, "disagree": 0}, "on_each_pair's_order": {"agree": 1, "disagree": 0}, "mean_difference": -0.46, "mean_absolute_difference_as_percent_of_the_mean_size": 25.5, "mean_absolute_difference_in_changes_between_members_as_percent_of_their_mean_size": 88.9}}}]}